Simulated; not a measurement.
{"formula": "Sr3Ga4O9", "space_group": "P-1", "property": "point defect", "of": {"defect": "Ga on Sr's site", "site": ["Sr", "2i", 0.3132, 0.2148, 0.4605]}, "method": {"name": "HSE06 supercell at one k-point, with the atoms relaxed from where r²SCAN left them after a search in PBEsol, and corrected for its size, with r²SCAN's changes of energy in a larger supercell of 256 atoms", "program": "VASP 6.6.1, with our DFT code for the band gap and the permittivities, and pydefect 0.10.1 for the correction", "known_error": "This sort of defect wasn't checked systematically, but donors' levels deeper than 0.1 eV were 0.3 eV from measured ones on average, and anion vacancies' 0.5 eV; those tests had no larger supercell and no relaxation in the hybrid."}, "notes": ["Only the nearest neighbours are listed, so longer bonds may be left out. An element's sites are numbered in the order in which the structure lists them.", "The remaining notes are on the crystal's structure and ground state.", "The gap in r²SCAN is typically 20 to 30% too narrow, by our tests."], "caution": "Some of these results are doubtful; see the notes after them.", "values": {"host_band_gap_eV": 4.69, "stable_charges": [1, -1], "transition_levels": [{"charges": "+1/-1", "above_valence_band_eV": 3.82, "below_conduction_band_eV": 0.86}]}, "structure": {"cell": {"a": 6.752, "b": 8.037, "c": 9.721, "alpha": 85.1, "beta": 72.56, "gamma": 74.36}, "sites": [["Sr", "2i", 0.0587, 0.0521, 0.1889], ["Sr", "2i", 0.1855, 0.5684, 0.177], ["Sr", "2i", 0.3132, 0.2148, 0.4605], ["Ga", "2i", 0.2511, 0.7496, 0.4434], ["Ga", "2i", 0.3355, 0.5515, 0.7336], ["Ga", "2i", 0.3906, 0.1709, 0.8006], ["Ga", "2i", 0.4388, 0.8055, 0.919], ["O", "2i", 0.0195, 0.8168, 0.3761], ["O", "2i", 0.206, 0.3734, 0.7632], ["O", "2i", 0.2171, 0.7409, 0.6383], ["O", "2i", 0.2425, 0.0155, 0.8984], ["O", "2i", 0.292, 0.2423, 0.2027], ["O", "2i", 0.3016, 0.6359, 0.9123], ["O", "2i", 0.377, 0.5223, 0.371], ["O", "2i", 0.4104, 0.801, 0.1143], ["O", "2i", 0.4368, 0.8973, 0.3849]], "relaxed_in": "r²SCAN", "starting_structure": "a calculated one from the Materials Project"}, "ground_state": {"method": "r²SCAN", "program": "our DFT code", "energy_above_hull_meV_per_atom": 0, "magnetic_order": "none"}, "notes_on_the_results": {"notes": ["Charges from +1 to −1 were calculated, in a supercell of 96 atoms whose images lie 11.8 Å apart. There, at one mean-value k-point, away from Γ, VASP relaxed 53 defect structures with PBEsol, and then, with r²SCAN, the best at each charge that the defect held. A relaxation stops, often at its first step in the second functional, once it is predicted to gain under 4 meV more in the first or 8 meV in the second, and that gain is counted. One that runs out of steps may have up to 50 meV left. The size correction (after Kumagai and Oba) uses a static permittivity of 8.3 to 10.1 by axis. Each of three sites of Sr had its own search through the charges. The numbers here are for the site Sr3, on which the defect costs least in r²SCAN, to within 0.05 eV, at a charge of 0.", "VASP then relaxed the perfect cell and four of the defect's structures in HSE06, on the same lattice. The perfect cell's atoms moved by up to 0.03 Å, which gained 0.06 eV, and the defect's structures were given the same moves beforehand. The valence-band top is the perfect cell's highest level, moved by r²SCAN's step from its k-point to the true top. The gap of 4.69 eV is HSE06's by our DFT code on r²SCAN's structure, plus the 0.05 eV by which relaxing widened it at the cell's k-point.", "With r²SCAN, VASP also relaxed the states that are stable or nearly so in a larger supercell, of 256 atoms whose images lie 15.7 Å apart, and corrected them likewise. That changed their energies by +0.05 eV at +1, +0.06 eV at 0 and +0.03 eV at −1. HSE06 wasn't run in that cell, and its energies at those charges are given the same changes.", "As the Fermi level rises through the gap, the defect's charge goes from +1 to −1. (+1/−1) lies 3.82 eV above the valence-band top and 0.86 eV below the conduction-band bottom. It takes more than one electron at once (negative U), and there the charge 0 lies 0.20 eV higher.", "Counting from the valence-band top, the study from r²SCAN's energies, in HSE06's gap of 4.64 eV on r²SCAN's structure, has (+1/0) at 3.42 eV; (0/−1) unsettled at 4.11 eV. That study's energy at a charge of 0 isn't plain r²SCAN's, whose self-interaction tends to spread a carrier. The trapped electron's energy is taken from its orbital, as calculated in the same structure without that carrier. Not all of that study's levels are settled.", "At a charge of +1, it has 4 O at 1.84 to 1.99 Å, where Sr had 5 O at 2.39 to 2.66 Å (of which 1 O is now 3.48 Å away), and lies 0.7 Å off the site. At a charge of −1, it has 3 O at 2.03 to 2.67 Å, where Sr had 5 O at 2.39 to 2.66 Å (of which 2 O are now 3.00 to 3.21 Å away), and lies 0.4 Å off the site.", "The defect's own relaxation in HSE06 gained 0.03 eV at +1, 0.03 eV at 0 and 0.06 eV at −1. With self-interaction taken out, the study in r²SCAN traps an electron 1.21 eV from the conduction-band bottom, at a charge of 0. Methods can differ by half an eV or more on such a carrier, even on one structure.", "The following capture's numbers are only for information, and aren't settled, since one of its two states isn't counted as stable. At a charge of −1 the defect can capture a hole from the valence-band top, which frees 3.62 eV. The atoms then move, by 6.4 amu^½ Å in mass-weighted distance, and give 1.84 eV to phonons, so the emission peaks at 1.79 eV. Of that relaxation, 0.37 eV is the correction for the cell's size, mostly for the ions' polarisation beyond it. The motion and its forces are only those within the cell. By the forces that set off that motion, the phonons' mean energy is 38 meV, and so the Huang–Rhys factor is 48. That makes the band 0.62 eV wide at half its height in the cold, and 0.79 eV at 300 K. The two states' parabolas cross 0.43 eV up, which is the classical barrier to capture without light. Any error in HSE06's gap passes into these energies. This capture is at the level (0/−1), 3.62 eV above the valence-band top and 1.06 eV below the conduction-band bottom. That isn't among the levels above, since the state at a charge of 0 misses being stable by 0.20 eV where it comes nearest. In that state, with one unpaired electron and 51% of the atoms' spin on one Ga, it has 3 O at 1.90 to 2.02 Å, where Sr had 5 O at 2.39 to 2.66 Å (of which 2 O are now 2.78 to 3.33 Å away), and lies 0.6 Å off the site.", "The levels on the other sites are only for information, and are from r²SCAN's energies in the first supercell, counted from HSE06's valence-band top. On Sr1 it costs 0.78 eV more in mid-gap, and has (+1/0) at 3.47 eV; (0/−1) at 3.71 eV. On Sr2 it costs 1.10 eV more in mid-gap, and has (+1/−1) at 3.44 eV.", "HSE06 often makes so wide a gap too narrow, by a few tenths of an eV or, in the widest, by over 2 eV, so levels may lie further from one edge or both than is given, and one just inside the true gap may be missed."]}, "run_times": {"this_property": ["Our DFT code, r²SCAN single point (32 atoms, 24 k-points): 13 s on 4 vCPUs (Intel Xeon 6975P-C).", "Our DFT code, HSE06 single point with band energies (32 atoms, 12 k-points, bands at 7 k-points): 5.2 min on 16 vCPUs (AMD EPYC).", "Our DFT code, r²SCAN single point with band energies (32 atoms, 60 k-points, bands at 4 k-points): 36 s on 4 vCPUs (AMD EPYC 9R45).", "Our DFT code, r²SCAN DFPT Γ-point phonons, permittivity and Born charges with their ground state (32 atoms, 24 k-points, further k-points of its own for the field's response): 2.4 min on 16 vCPUs (AMD EPYC).", "pydefect, finite-size charge corrections, 62 runs: 1 to 5 s each on 4 vCPUs, summing to 2.7 min.", "Its runs, timed or not, include those on the perfect crystal, and the semilocal search for the defect's structures."]}}